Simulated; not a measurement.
{"material": "amorphous Si₅Se₉₅", "nominal_atomic_percent": {"Se": 95.0, "Si": 5.0}, "how_its_cells_were_made": "A learned potential (a NEP) cooled 6 melts of about 100 atoms (starting temperature 1200 K) at 0.7 K/ps, under 0.3 GPa, and another, PET-MAD, annealed them. VASP, in r²SCAN+rVV10 without spin, then relaxed each glass's atoms and volume at 0 K. The melts were cooled under a load, which was chosen to bring six trial glasses near their measured densities. So fast a quench leaves more disorder than a real glass has, and the composition may really crystallise or unmix.", "cell": "Number 5 of 6. One cell's values scatter about the glass's.", "atoms_in_the_cell": {"Se": 95, "Si": 5}, "structure": {"method": "A learned potential's quench, last relaxed in r²SCAN+rVV10 by our DFT code.", "cubic_cell_side_angstrom": 14.61, "positions_angstrom": {"Se": [[0.06, 1.22, 6.04], [11.17, 12.11, 2.15], [9.47, 7.72, 10.78], [3.04, 5.1, 6.85], [8.71, 11.22, 4.44], [2.01, 7.87, 2.71], [7.58, 11.16, 8.49], [2.72, 0.75, 1.68], [8.17, 6.55, 1.21], [12.92, 8.24, 11.82], [3.38, 12.53, 7.75], [14.08, 10.37, 2.15], [1.07, 12.47, 8.18], [14.08, 2.27, 2.45], [10.97, 2.61, 1.22], [8.66, 5.3, 6.64], [13.25, 4.89, 9.53], [7.53, 7.18, 3.41], [6.63, 5.4, 12.01], [6.22, 2.08, 0.38], [0.09, 12.04, 6.06], [11.43, 13.8, 3.81], [7.76, 12.74, 13.66], [11.82, 7.29, 6.44], [10.49, 3.78, 6.67], [4.79, 4.49, 8.23], [2.65, 4.69, 11.44], [1.97, 9.67, 10.19], [6.42, 9.29, 5.75], [6.18, 7.64, 7.46], [13.32, 8.17, 2.33], [11.01, 8.26, 2.9], [12.89, 9.41, 9.77], [4.51, 1.94, 10.76], [7.49, 5.13, 4.62], [5.23, 8.76, 0.49], [11.22, 11.63, 7.05], [7.84, 14.42, 10.32], [5.35, 3.38, 2.17], [13.47, 1.21, 8.08], [12.99, 13.94, 13.43], [3.39, 11.08, 4.77], [13.7, 9.95, 6.06], [1.12, 6.35, 12.1], [13.31, 11.63, 10.33], [12.38, 3.04, 12.71], [14.02, 4.73, 5.45], [3.14, 7.71, 0.61], [1.49, 11.09, 13.79], [4.85, 10.65, 13.74], [4.43, 8.99, 4.5], [7.8, 10.98, 10.84], [13.98, 4.32, 1.3], [3.33, 11.63, 2.38], [10.57, 2.77, 3.59], [5.06, 2.13, 8.47], [10.95, 12.86, 12.81], [14.4, 3.81, 13.68], [1.66, 2.11, 3.28], [2.31, 5.58, 3.29], [6.94, 14.48, 6.08], [9.93, 9.56, 14.12], [3.39, 14.18, 6.01], [0.16, 6.49, 8.73], [13.23, 1.02, 11.87], [9.21, 14.43, 6.72], [6.65, 14.41, 12.32], [9.72, 1.19, 10.69], [4.24, 9.97, 9.77], [8.66, 4.27, 12.51], [9.4, 10.12, 7.49], [14.48, 2.89, 9.37], [11.3, 6.34, 14.08], [9.17, 3.44, 10.38], [5.85, 12.39, 0.37], [7.41, 8.72, 11.34], [5.19, 5.45, 13.83], [1.7, 13.25, 2.18], [2.31, 13.44, 11.2], [2.18, 8.42, 12.22], [4.14, 5.41, 4.69], [3.45, 3.87, 13.5], [8.84, 12.06, 2.21], [2.29, 1.14, 10.96], [11.25, 12.71, 10.49], [13.84, 10.89, 14.45], [4.95, 1.71, 3.78], [10.87, 5.15, 3.37], [4.11, 8.0, 8.38], [7.69, 0.79, 1.7], [2.27, 1.43, 6.86], [9.73, 0.71, 0.6], [2.02, 13.37, 13.62], [6.44, 2.11, 5.6], [0.86, 8.31, 5.77]], "Si": [[11.8, 5.22, 5.45], [10.11, 12.78, 5.39], [10.79, 8.06, 12.62], [10.11, 7.71, 0.86], [14.04, 6.71, 6.58]]}}, "density": {"method": "The volume that VASP's r²SCAN+rVV10 gave after the learned potential's quench.", "known_error": "It was about 4% under the measured density in 32 chalcogenide glasses and films.", "g_per_cm3": 4.07}, "thermal_conductivity": {"method": "Calculated by the harmonic theory of Allen and Feldman, in r²SCAN+rVV10 without spin, by our plane-wave PAW DFT code. That relaxed the cell's atoms again at its volume, to 0.003 eV/Å, and found its force constants by perturbation theory, at 300 eV and Γ. They were interpolated to 4×4×4 wavevectors, with the long-ranged forces of the Born charges. A mode's diffusivity sums its couplings to the others by the heat flux, and we gave that sum's delta function a Gaussian's standard deviation of 0.35 meV, which is four spacings of the lower half of the modes. The modes have Bose–Einstein statistics, and the structure is frozen at every temperature. Anharmonicity, the long free paths of sound waves, any electrons' heat and a film's interfaces are left out.", "known_error": "It usually reads low, and it failed its check on changes. For about 35 chalcogenide glasses and films at room temperature, it gave a median of about 0.75 of the measured value, and 0.6 to 1.15 for eight in ten. Most bulk selenides read about 0.7, as did Ge₂Sb₂Te₅, the best-measured film, while one laboratory's films and two Te-rich glasses mostly read high. It followed the changes among bulk Ge–Ga–Se glasses, but among like tellurides it did worse than assuming none. Other temperatures are unchecked, and many such glasses soften or crystallise below 600 K.", "at_300_k_w_per_m_k": 0.137, "along_x_y_and_z_at_300_k_w_per_m_k": [0.121, 0.152, 0.138], "by_temperature_w_per_m_k": {"100 K": 0.126, "150 K": 0.132, "200 K": 0.135, "250 K": 0.136, "300 K": 0.137, "400 K": 0.138, "500 K": 0.138, "600 K": 0.139}}, "dielectric_response": {"method": "Perturbation theory in r²SCAN+rVV10 by our DFT code, on one shifted k-point, with the ions' part from the harmonic modes at Γ. One soft mode can dominate that part in a cell.", "known_error": "These weren't checked against measurements, and defect levels in a quenched cell's gap can inflate them. In 99 chalcogenide cells the electronic constant was a median 6% above that of a method in VASP, and the static one 9%.", "electronic_dielectric_constant": 7.04, "static_dielectric_constant": 8.63, "mean_born_charges_e": {"Se": -0.12, "Si": 2.26}}, "run_times": ["r²SCAN+rVV10 relaxation, perturbation theory with a field and Allen–Feldman sums in our DFT code (100 atoms): 1,014 s on 16 vCPUs (AMD EPYC)."]}